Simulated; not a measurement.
{"formula": "Al5Sb3Te3", "space_group": "Pmm2", "property": "piezoelectric response", "method": {"name": "r²SCAN+rVV10, from the Berry phases and stresses of strained cells, the Born charges and the vibrations at Γ, at 0 K, with the response to a field in r²SCAN", "program": "dft", "known_error": "In our tests of r²SCAN on three crystals like wurtzite, d₃₃ was 2 to 20% from the measured one, and a soft crystal's coefficients, or those whose electrons' and atoms' parts largely cancel, can be much further off."}, "notes": ["The coefficients are the independent ones of one domain, in Voigt's notation, with x along a and y in the plane of a and b. e is for a held strain, and d for a free crystal. Both change sign in the inverted crystal.", "The values leave out spin–orbit coupling.", "The remaining notes are on the crystal's structure and ground state.", "Without spin–orbit coupling, a narrow gap in r²SCAN+rVV10 of a compound of Sb, Te, Hg or Tl can be too wide as well as too narrow."], "caution": "Some of these results are doubtful; see the notes after them.", "values": {"largest_longitudinal_e_C_per_m2": 0.12, "largest_longitudinal_d_pC_per_N": 1.8, "largest_shear_d_pC_per_N": 4.2, "size_of_hydrostatic_d_pC_per_N": 1.4, "largest_longitudinal_g_mV_m_per_N": 19.6, "largest_thickness_coupling_k2_percent": 0.2, "largest_shear_thickness_coupling_k2_percent": 0.5, "largest_clamped_film_e31f_C_per_m2": 0.09, "largest_harvesting_figure_GPa": 0.08, "e_C_per_m2": {"e15": -0.1, "e24": -0.12, "e31": -0.09, "e32": -0.04, "e33": -0.05}, "d_pC_per_N": {"d15": -3.2, "d24": -4.2, "d31": -0.9, "d32": -0.3, "d33": -0.3}, "elastic_constants_GPa": {"C11": 87.3, "C12": 13.2, "C13": 28.0, "C22": 86.1, "C23": 28.6, "C33": 60.7, "C44": 27.3, "C55": 31.6, "C66": 11.8}}, "structure": {"cell": {"a": 4.283, "b": 12.847, "c": 6.114}, "sites": [["Al", "1a", 0, 0, 0], ["Al", "2g", 0, 0.342, 0.0114], ["Al", "2h", 0.5, 0.1699, 0.5034], ["Sb", "1c", 0.5, 0, 0.2555], ["Sb", "2g", 0, 0.1724, 0.7588], ["Te", "1b", 0, 0.5, 0.757], ["Te", "2h", 0.5, 0.3457, 0.2786]], "relaxed_in": "r²SCAN+rVV10", "starting_structure": "a calculated one from the Alexandria database"}, "ground_state": {"method": "r²SCAN+rVV10", "program": "dft", "energy_above_hull_meV_per_atom": 7, "magnetic_order": "none"}, "notes_on_the_results": {"notes": ["The longitudinal e is largest in size along (x, y, z) = (0.77, 0.00, 0.63), at −0.12 C/m². Of that, −0.59 comes from the electrons with the atoms held, and +0.47 from the atoms' shifts.", "A plate's most nearly longitudinal thickness vibration has a coupling k² of up to 0.2%, with the plate's normal along (x, y, z) = (0.56, 0.56, 0.61). Along it, the static permittivity with the cell held is 10.4, and the stiffness against stretching is 73 GPa. A shear thickness vibration's k² is up to 0.5%, with the normal along b. Its motion is along (x, y, z) = (0.00, 0.00, 1.00), with an e of 0.12 C/m² in size and a stiffness at zero field of 27.3 GPa. The static permittivity along that normal is 10.3.", "In a film that its substrate holds in the plane, the transverse coefficient e₃₁,f, which is the charge on its faces for a stretch in the plane, is up to 0.09 C/m² in size, with the film's normal along (x, y, z) = (0.00, 0.78, 0.62). With that normal, e₃₁,f is +0.09 C/m² for a stretch along (x, y, z) = (0.00, −0.62, 0.78), against −0.02 for one across that. Of the +0.09, −0.43 comes from the electrons with the atoms held, and +0.52 from the atoms' shifts. The harvesting figure e₃₁,f²/ε is up to 0.08 GPa, with the normal along (x, y, z) = (0.00, 0.78, 0.62), where the film's relative permittivity is 10.2.", "In size, the largest longitudinal d is 1.8 pC/N, along (x, y, z) = (0.00, 0.80, 0.59). The largest voltage coefficient g of a plate with electrodes on its faces, which is d over the free crystal's permittivity, both along its normal, is 19.6 mV m/N, along (x, y, z) = (0.00, 0.80, 0.60). The largest shear coefficient of any cut is 4.2 pC/N in size, with the field along b, and the shear in a plane that contains the field. The hydrostatic coefficient, which is the polarisation that an equal pressure on all sides gives, is 1.4 pC/N in size. For a field along the polar axis, in whichever sense gives the larger result, the least of the three principal strain coefficients is 0.3 pC/N. That is no further from zero than its error of 0.8 pC/N, so its sign isn't settled.", "The electrons' and the atoms' parts largely cancel, so e and the figures that follow from it are rough."]}, "run_times": {"this_property": ["r²SCAN+rVV10 finite-difference Γ-point phonons with their ground state (11 atoms, 72 k-points): 8.5 min on 4 vCPUs (Intel Xeon Platinum 8488C).", "r²SCAN DFPT permittivity and Born charges with their ground state (11 atoms, 72 k-points, further k-points of its own for the field's response): 54 s on 16 vCPUs (AMD EPYC).", "r²SCAN+rVV10 single point with Berry-phase polarisation (11 atoms, 144 k-points): 28 s on 4 vCPUs (AMD EPYC).", "r²SCAN+rVV10 single point with Berry-phase polarisation, 6 runs (11 atoms, 144 k-points): 11 to 16 s each on 16 vCPUs (AMD EPYC), summing to 78 s.", "Together these used 71 vCPU-minutes."]}}